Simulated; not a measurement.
{"formula": "Ag2Al3", "space_group": "P1", "property": "optical response and colour of a metal", "method": {"name": "r²SCAN", "program": "dft", "known_error": "In our tests on 21 metals, its reflectance near 633 nm missed the measured one by 4 percentage points in the median, but by 19 to 28 in copper, TiN and AuAl₂, and in an earlier test by 38 in VN."}, "notes": ["The spectrum is that of independent particles, without local fields or spin–orbit coupling. The free electrons' damping isn't calculated, but taken as 0.1 eV. The transitions between bands are smeared by 0.1 eV, and their lifetimes, which would smooth peaks and dips, are left out.", "A reflectance is a flat surface's at normal incidence, and the colour is that of its mirror reflection in daylight. They and ε are means over polarisations. The film is free-standing and has that mean ε, and the sunlight is AM1.5G. The sphere is far smaller than the wavelength, and a value for a range is a mean over photon energy.", "r²SCAN puts the filled d bands of Ag too high, so any transitions from them begin too low, in a true metal by some tenths of an eV.", "The lowest plasmon is taken as the first energy at which ε₁ rises through zero with an ε₂ under 2, or under 5 if that zero is sharp. The strongest peak of energy loss can lie far higher. Over 8 eV ε₁ often grazes zero, so the plasmon can be many eV wide, and another zero could have counted. Its energy hasn't been tested against measurement."], "values": {"unscreened_plasma_energy_of_free_electrons_eV": 7.17, "least_unscreened_plasma_energy_over_polarisations_eV": 6.76, "polarisation_of_plasmon_and_onset": "none, as they are those of the mean ε", "lowest_plasmon_eV": 14.42, "interband_onset_eV": null, "reflectance_percent": {"450 nm": 74, "550 nm": 75, "633 nm": 78, "650 nm": 79}, "permittivity_at_633_nm": {"ε1": -23, "ε2": 20}, "interband_ε2": {"0.5 eV": 172, "0.75 eV": 77, "1 eV": 57, "1.25 eV": 38, "1.5 eV": 27, "2 eV": 19, "3 eV": 11, "5 eV": 3.0}, "plasmonic_quality_−ε1/ε2_at_633_nm": 1.1, "colour_CIELAB": {"L*": 90, "a*": 1, "b*": 1, "C*": 2}, "sunlight_absorbed_by_an_opaque_piece_percent": 19, "daylight_through_a_10_nm_film_percent": 17, "width_of_hyperbolic_range_eV": 0.0, "absorption_of_a_small_sphere_in_water_um2_per_um3": {"400 to 700 nm": 9.4, "700 to 1350 nm": 1.8}, "mean_interband_ε2_from_800_to_2500_nm": 63}, "structure": {"cell": {"a": 4.903, "b": 4.926, "c": 7.57, "alpha": 84.26, "beta": 71.27, "gamma": 71.39}, "sites": [["Ag", "1a", 0, 0, 0], ["Ag", "1a", 0.1021, 0.4996, 0.7969], ["Ag", "1a", 0.3936, 0.0003, 0.2133], ["Ag", "1a", 0.8907, 0.5001, 0.2187], ["Al", "1a", 0.1964, -0.0001, 0.6076], ["Al", "1a", 0.2976, 0.5, 0.4051], ["Al", "1a", 0.4963, 0.5001, 0.0078], ["Al", "1a", 0.5977, -0.0003, 0.8058], ["Al", "1a", 0.6949, 0.5, 0.6105], ["Al", "1a", 0.7964, 1.0003, 0.4076]], "relaxed_in": "r²SCAN", "starting_structure": "a calculated one from the Alexandria database"}, "ground_state": {"method": "r²SCAN", "program": "dft", "energy_above_hull_meV_per_atom": 48, "magnetic_order": "none"}, "notes_on_the_results": {"notes": ["The free electrons' plasma energy is 7.17 eV (7.4 nearly perpendicular to the ab plane, 7.3 at 33° from a and 6.8 at 51° from b). With the transitions between bands, the lowest plasmon lies at 14.42 eV, where the mean ε₁ rises through zero and ε₂, with the free electrons' part, is 0.81.", "The mean ε₂ of the transitions between bands is already over 1 at 0.3 eV, the lowest energy that is looked at, so no onset is given. A clear window, in which it stays under 1 just above the plasmon, is looked for only where the plasmon lies under 5 eV.", "At 633 nm, depending on the polarisation, the reflectance runs from 77 to 80%, a contrast of 3 points.", "The absorption of a small sphere of it in water has no strong, clear peak between 0.5 and 5 eV, but rises to 145 μm² per μm³ by 5 eV. The sphere's plasmon needs ε₁ near −3.5 and a small ε₂.", "The remaining notes are on the crystal's structure and ground state.", "The crystal's structure is within 0.1 Å of space group C2.", "Another structure of this formula, one from Alexandria in space group Immm, lies 25 meV per atom below the crystal."]}, "run_times": {"this_property": ["r²SCAN single point with independent-particle optics (10 atoms, 405 k-points, 100 bands, k·p interpolation between the k-points): 32 s on 16 vCPUs (AMD EPYC)."]}}